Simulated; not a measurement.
{"formula": "Y5Ir2Te2", "space_group": "Cmce", "property": "electric field gradients and quadrupole couplings", "method": {"name": "r²SCAN+rVV10", "program": "dft", "known_error": "These runs use the DFT code's usual PAW data, as the ground state did."}, "notes": ["The gradients are for atoms at rest. Vzz is the tensor's principal value of largest size. A coupling is the size of eQVzz/h, for the isotope's tabulated quadrupole moment Q (Stone, IAEA, INDC(NDS)-0833, 2021). A site's number counts its element's sites in the structure's order.", "Spin–orbit coupling is left out, which can move the gradients at and beside Ir and Te. In our tests it moved some heavy elements' by next to nothing, and Bi's in Bi₂Se₃ by over half.", "The gradients are those of the magnetic state, whose order, uneven filling of the orbitals or slight distortion can give a site a gradient or an asymmetry that the structure's symmetry forbids. Where it makes a site's atoms differ, the largest is given. An NQR line leaves out the hyperfine field of that order, which would split it."], "caution": "Some of these results are doubtful; see the notes after them.", "values": {"sites": {"Y1": {"Vzz_1e21_V_per_m2": 10.2, "asymmetry": 0.06}, "Y2": {"Vzz_1e21_V_per_m2": 2.58, "asymmetry": 0.77}, "Ir": {"Vzz_1e21_V_per_m2": 13.1, "asymmetry": 0.32, "Vzz_axis": "at 86° to its shortest bond (to Y)", "isotope": "191Ir", "quadrupole_coupling_size_MHz": 258, "highest_NQR_line_MHz": 131}, "Te": {"Vzz_1e21_V_per_m2": 5.53, "asymmetry": 0.59}}}, "structure": {"cell": {"a": 15.602, "b": 7.735, "c": 7.708}, "sites": [["Y", "4a", 0, 0, 0], ["Y", "16g", 0.1175, 0.1603, 0.3412], ["Ir", "8f", 0, 0.139, 0.6379], ["Te", "8d", 0.2092, 0, 0]], "relaxed_in": "r²SCAN+rVV10", "starting_structure": "a calculated one from the Alexandria database"}, "ground_state": {"method": "r²SCAN+rVV10", "program": "dft", "energy_above_hull_meV_per_atom": 12, "magnetic_order": "ferromagnetic", "kind_of_order_is_decided_in_this_method": false}, "notes_on_the_results": {"notes": ["By Löwdin's projections in the DFT code, Ir's d orbitals hold 8.14 electrons, and dxy + dx²−y² − (dxz + dyz)/2 − dz² is 0.00, with z along the axis of Vzz. These counts move charge from anions to cations, so they compare only between sites with like neighbours, and to about 0.03 electron. A positive imbalance makes Vzz more positive, but uneven p orbitals, which aren't counted, often outweigh it.", "The gradient at Ir is less sure than the known error says.", "At Y1, Y2 and Te, a coarser mesh of k-points may change the gradient by up to a quarter, or by 0.04 × 10²¹ V/m² where it is small.", "The remaining notes are on the crystal's structure and ground state.", "The magnetic order is undecided, since a rougher run with opposed spins, which are slight within the atomic spheres, ended near or below parallel spins and wasn't followed up. DFT often gives a metal weak moments that the real one lacks, so this one's may not be real.", "Spin–orbit coupling takes the ground state's density of states at the Fermi level from 0.46 to 0.64 per eV per atom. So large a change may come from a sharp peak, and is then unreliable."]}, "run_times": {"this_property": ["r²SCAN+rVV10 single point with electric field gradients (18 atoms, 432 k-points, spin-polarised): 6.9 min on 16 vCPUs (Intel Xeon).", "r²SCAN+rVV10 single point with electric field gradients on a coarser k-mesh as a check (18 atoms, 200 k-points, spin-polarised): 1.8 min on 16 vCPUs (Intel Xeon).", "r²SCAN+rVV10 single point (18 atoms, 200 k-points, spin-polarised): 1.7 min on 16 vCPUs (AMD EPYC).", "Together these used 2.8 vCPU-hours."]}}